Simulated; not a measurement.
{"subject": "A step of wet etching: the Sn–N bond of Sn(OH)₃–NHSn(OH)₃, attacked in water by H₃O⁺ (hydrolysis), with 3 further water molecules", "context": "The cluster is a free molecule that stands for one site of the oxidised surface of a nitride of Sn, with no lattice to hold it. A metal starts with at most four neighbours here, fewer than it has in many solids, and so may react far more easily than its film. Its levels include its uptake of water, which is taken to be fast, so they aren't like for like with a nonmetal's. It can take up only the case's own few waters, which it shares with any second metal, so it may still have too few. The etchant is met in acid baths. Clusters and etchants are crossed systematically, so this needn't be a workable etch, and one step's rate isn't a film's etch rate.", "cluster_smiles": "[OH][Sn]([OH])([OH])[NH:2][Sn:1]([OH])([OH])[OH]", "etchant_smiles": "[OH3+:3]", "numbered_atoms": "1 is the centre, 2 leaves it, and 3 or an atom like it attacks. Protons on N, O, S and halogens are free to move, so the names are of the starting forms.", "total_charge": 1, "method": {"search": "A learned potential (OrbMol-v2), with a correction for the solvent that we fitted to DFT, searched at random for the complexes, intermediates and saddles, with protons passing directly or by way of the other molecules. It kept only paths on which the named etchant breaks the named bond, though a water may bind the centre too, and which leave the cluster's other bonds whole. So an attack by another of the molecules, on another bond or on a capping group may be faster. It also left out structures with a further bridge to a metal, which can be much lower. Most of that search ran on a quicker network that we taught to copy the potential, which then refined the lowest. A second search tried more of the waters on each metal, and other ways of sharing them and their protons, at the minima and saddles of the likelier paths, and a third did so again at those that then seemed to decide the barrier. DFT converged those that seemed clearly lower, and ωB97M-V chose among them. B3LYP-D4 binds each of a metal's ligands about 10 kJ/mol more weakly than ωB97M-V. That, and its liking for H₃O⁺, were then allowed for in choosing those forms, the paths and the side wells. All structures are closed shells, so no path by way of radicals, or of the solid's own electrons and holes, was searched.", "structures_and_vibrations": "B3LYP-D4 in PySCF, in a C-PCM continuum of water with SMD's radii (but at least 2 Å for metals), then converged the lowest candidates, followed each saddle downhill to both its ends by relaxations in short steps, and gave the vibrations, by differences of its forces. Its basis is def2-SVP on H to F, and def2-TZVP on heavier atoms without the main groups' f functions, with diffuse functions on N, chalcogens and halogens. Every structure, vibration and energy here is from DFT or beyond. ", "energies": "Final energies are single points by PySCF, in the def2-TZVPD basis with density fitting, in SMD's continuum of water at 25 °C, with SMD18's radii for Br and I and at least 2 Å for each metal. Elements past Kr have def2's scalar-relativistic core potentials, and there is no other relativity, no spin–orbit coupling and no counterpoise correction. The second continuum is C-PCM, with 1.2 times the van der Waals radii (1.32 Å for H, and at least 2.4 Å for metals) and no surface tensions. The values in a vacuum are on the same structures. There most ions with two or more negative charges don't bind their last electrons, which only the basis holds in. CCSD(T) is a composite estimate of its basis limit in a vacuum, with ωB97M-V's solvation energy added: Hartree–Fock in quadruple zeta, MP2's correlation extrapolated from triple and quadruple zeta (both by PySCF), and Psi4's DLPNO-CCSD(T) less its local MP2 in triple zeta, with its normal cut-offs, but for a tight one on pairs and looser ones on triples. The bases are jun-cc-pV(n+d)Z for H, B to F and Al to Cl, cc-pwCVnZ for the d block, and aug-cc-pwCVnZ less its highest diffuse shell for the heavier p block, with core potentials from Cu on. The d block's outer cores and the heavier p block's d shells are correlated, and other cores are frozen. On 14 small reactions of ours, the local approximation was 0.014 eV (0.6% of their mean size) from canonical CCSD(T) on average, and at most 0.04 eV (3%), and bound every complex a little too weakly.", "charges_and_bond_orders": "Charges, Wiberg's bond orders (both in intrinsic atomic orbitals) and frontier levels are ωB97M-V's in SMD. Atoms are numbered by their lines in that point's own structure, and angles are in degrees.", "free_energies": "A free energy adds to each method's energy the zero-point and thermal terms of a rigid rotor and harmonic oscillator, with Grimme's free-rotor entropy for soft modes, at 1 mol/L. Each state is the lowest arrangement that was found for it, with no symmetry number or entropy of conformers, so values are for one bond. Changes of conformer and of hydrogen bonds, the moves of protons away from an intermediate's centre or within the reactants' and products' complexes, and a metal's uptake of water are all taken to be fast.", "barriers_and_rates": "The barrier is the largest rise in free energy along the path, from the separate reactants, their complex, or any intermediate that is reached before that rise's top. B3LYP-D4, with estimated thermal terms, judges which minima off the path are so reached. But where such a minimum seemed deep enough to raise the barrier, and its way in lay within about 30 kJ/mol of that top, ωB97M-V at 25 °C settles it for all methods. Every method's barrier is along the path that is lowest by ωB97M-V, which needn't be its own lowest. Rates are Eyring's, with no tunnelling or recrossing. The continuum is that of pure water at 25 °C at every temperature, which is a rough stand-in for a hot or concentrated bath, and its own entropy is counted in the energy. Bringing molecules together costs a gas's entropy here, so a barrier from the separate reactants probably grows too fast with temperature, by roughly 15 kJ/mol in 100 K, and these rates give no reliable activation energy."}, "known_errors": "These calculations missed their check against measurements, in every method. On 31 measured rates of molecules in water, ωB97M-V's barriers are 13 kJ/mol (17%) off on average, which is over a hundredfold in rate. It orders 49 of 53 clearly different pairs of molecules' rates rightly, but its differences are about as far off as the measured ones are large. Against 19 etch rates of Si, Ge and their compounds, each taken as one site's barrier, it's 27 kJ/mol (30%) off, and orders only 16 of 21 clear pairs rightly, so it doesn't predict selectivities. Its 22 activation energies are 30 kJ/mol (51%) too low on average. No molecule tested an oxidation, fluoride's attack on Si, or any bond of Si or Ge but Si–O, and nothing tested HfO₂, ZrO₂, a low-k film or any III–V compound but AlN. For metals, ωB97M-V's barriers are 15 kJ/mol (29%) too low on average for eight exchanges on dissolved Al and Ga. Against nine etch rates of metals' oxides they are 44 (54%) too low, and order only 8 of 14 clear pairs rightly. Water's own path also runs in such a bath, so a barrier above water's doesn't mean that this etchant slows the step. In our own tests, three new searches in place of the one, with an earlier and less thorough way of following them up, moved 102 barriers by 4 kJ/mol (6%) on average, 13 of them by over 10, and by at most 26. Converging and vibrating the structures again in a triple-zeta basis on every atom moved 21 smaller cases' barriers by 1.2 kJ/mol (1.4%) on average, and by at most 4. The forces leave out the grid's response. Adding it, on a finer grid, moved 34 structures' free energies by 0.3 kJ/mol on average (0.4% of a typical barrier), and by at most 3.", "separate_reactants": {"about": "The zero of every level is the cluster alone at 1 mol/L, and the etchant together with its waters at 1 mol/L, each in the continuum. Its metal has taken up no more water there, so the other levels include any that it then binds.", "cluster": {"centre": "Sn6", "centre's_charge": 1.98, "centre's_neighbours": [{"atoms": "Sn6–N5", "group": "NH(Sn), which leaves", "length_ang": 2.005, "bond_order": 0.8, "charge": -1.17, "hydrogen_bonds_accepted": 0}, {"atoms": "Sn6–O7", "group": "OH", "length_ang": 1.989, "bond_order": 0.69, "charge": -0.92, "hydrogen_bonds_accepted": 0, "angle_from_the_leaving_atom": 116}, {"atoms": "Sn6–O8", "group": "OH", "length_ang": 2.0, "bond_order": 0.65, "charge": -0.9, "hydrogen_bonds_accepted": 1, "angle_from_the_leaving_atom": 101}, {"atoms": "Sn6–O9", "group": "OH", "length_ang": 1.986, "bond_order": 0.69, "charge": -0.93, "hydrogen_bonds_accepted": 0, "angle_from_the_leaving_atom": 115}], "highest_filled_eV": -10.188, "lowest_empty_eV": -0.367, "imaginary_modes_counted_as_real_per_cm": ["10i"]}, "etchant_with_its_waters": {"molecules": "H₃O⁺ + 3 H₂O", "highest_filled_eV": -12.24, "imaginary_modes_counted_as_real_per_cm": ["30i"]}}, "mechanism": "hydrolysis, in which the metal's uptake of water isn't counted as a step of its own", "lowest_path_found": [{"point": "the reactants' complex", "molecules": "Sn₂H₁₆NO₁₀⁺", "free_energy_at_25_C_kJ_per_mol": {"ωB97M-V": -109.9, "PBE0-D3(BJ)": -92.4, "r²SCAN-D4": -123.5, "LC-ωPBE-D3(BJ)": -104.3, "ωB97M-V in C-PCM": -115.7}, "energy_without_thermal_terms_by_ωB97M-V_kJ_per_mol": -200.8, "centre": "Sn6", "centre's_charge": 1.95, "centre's_neighbours": [{"atoms": "Sn6–N5", "group": "NH₂(Sn), which leaves", "length_ang": 2.189, "bond_order": 0.48, "charge": -0.94, "hydrogen_bonds_accepted": 0}, {"atoms": "Sn6–O7", "group": "OH", "length_ang": 2.022, "bond_order": 0.62, "charge": -0.95, "hydrogen_bonds_accepted": 0, "angle_from_the_leaving_atom": 174}, {"atoms": "Sn6–O8", "group": "OH", "length_ang": 2.025, "bond_order": 0.61, "charge": -0.95, "hydrogen_bonds_accepted": 0, "angle_from_the_leaving_atom": 86}, {"atoms": "Sn6–O10", "group": "OH₂", "length_ang": 2.177, "bond_order": 0.36, "charge": -0.74, "hydrogen_bonds_accepted": 0, "angle_from_the_leaving_atom": 92}, {"atoms": "Sn6–O11", "group": "OH", "length_ang": 2.048, "bond_order": 0.54, "charge": -0.88, "hydrogen_bonds_accepted": 1, "angle_from_the_leaving_atom": 85}, {"atoms": "Sn6–O12", "group": "OH₂", "length_ang": 2.275, "bond_order": 0.28, "charge": -0.7, "hydrogen_bonds_accepted": 0, "angle_from_the_leaving_atom": 87}]}, {"point": "held point 1", "what": "No lower saddle was found for this part, in which Sn6–N5 breaks. In its place this is the structure relaxed with N5–Sn6 held apart, from which DFT falls to the bonded side when it's let go.", "force_left_on_that_bond_eV_per_ang": 0.06, "free_energy_at_25_C_kJ_per_mol": {"ωB97M-V": -43.0, "PBE0-D3(BJ)": -34.6, "r²SCAN-D4": -56.4, "LC-ωPBE-D3(BJ)": -37.6, "ωB97M-V in C-PCM": -46.1}, "energy_without_thermal_terms_by_ωB97M-V_kJ_per_mol": -132.3, "centre": "Sn6", "centre's_charge": 1.99, "centre's_neighbours": [{"atoms": "Sn6–N5", "group": "NH₂(Sn), which leaves", "length_ang": 3.698, "bond_order": 0, "charge": -1.0, "hydrogen_bonds_accepted": 0}, {"atoms": "Sn6–O7", "group": "OH₂", "length_ang": 2.218, "bond_order": 0.33, "charge": -0.72, "hydrogen_bonds_accepted": 0, "angle_from_the_leaving_atom": 93}, {"atoms": "Sn6–O8", "group": "OH", "length_ang": 2.023, "bond_order": 0.59, "charge": -0.86, "hydrogen_bonds_accepted": 1, "angle_from_the_leaving_atom": 65}, {"atoms": "Sn6–O9", "group": "OH", "length_ang": 2.016, "bond_order": 0.64, "charge": -0.95, "hydrogen_bonds_accepted": 0, "angle_from_the_leaving_atom": 77}, {"atoms": "Sn6–O10", "group": "OH", "length_ang": 2.012, "bond_order": 0.62, "charge": -0.89, "hydrogen_bonds_accepted": 1, "angle_from_the_leaving_atom": 70}, {"atoms": "Sn6–O11", "group": "OH", "length_ang": 1.994, "bond_order": 0.67, "charge": -0.93, "hydrogen_bonds_accepted": 0, "angle_from_the_leaving_atom": 176}]}, {"point": "the products' complex", "molecules": "SnH₁₀NO₅⁺ + SnH₆O₅", "free_energy_at_25_C_kJ_per_mol": {"ωB97M-V": -132.2, "PBE0-D3(BJ)": -120.9, "r²SCAN-D4": -150.6, "LC-ωPBE-D3(BJ)": -130.4, "ωB97M-V in C-PCM": -143.1}, "energy_without_thermal_terms_by_ωB97M-V_kJ_per_mol": -220.6, "centre": "Sn6", "centre's_charge": 2.01, "centre's_neighbours": [{"atoms": "Sn6–N5", "group": "NH₃(Sn), which leaves", "length_ang": 6.422, "bond_order": 0, "charge": -0.79, "hydrogen_bonds_accepted": 0}, {"atoms": "Sn6–O7", "group": "OH", "length_ang": 2.016, "bond_order": 0.59, "charge": -0.87, "hydrogen_bonds_accepted": 1}, {"atoms": "Sn6–O8", "group": "OH", "length_ang": 2.024, "bond_order": 0.62, "charge": -0.95, "hydrogen_bonds_accepted": 0}, {"atoms": "Sn6–O9", "group": "OH", "length_ang": 2.02, "bond_order": 0.59, "charge": -0.87, "hydrogen_bonds_accepted": 1}, {"atoms": "Sn6–O10", "group": "OH", "length_ang": 1.99, "bond_order": 0.69, "charge": -0.93, "hydrogen_bonds_accepted": 0}, {"atoms": "Sn6–O11", "group": "OH₂", "length_ang": 2.178, "bond_order": 0.36, "charge": -0.73, "hydrogen_bonds_accepted": 0}], "imaginary_modes_counted_as_real_per_cm": ["45i", "36i"]}], "barrier": {"at_25_C_kJ_per_mol": {"ωB97M-V": 66.9, "PBE0-D3(BJ)": 57.8, "r²SCAN-D4": 67.1, "LC-ωPBE-D3(BJ)": 66.7, "ωB97M-V in C-PCM": 69.6}, "range_over_the_methods_kJ_per_mol": 11.8, "that_range_as_percent_of_ωB97M-V's_barrier": 18, "by_ωB97M-V_it_runs": "from the reactants' complex to held point 1", "its_parts_by_ωB97M-V_kJ_per_mol": {"energy_in_a_vacuum": 44.0, "the_continuum": 24.5, "zero_point_energy": -4.0, "thermal_enthalpy": -2.6, "minus_T_times_entropy": 5.0}, "the_same_rise_by_the_structures'_B3LYP-D4_kJ_per_mol": 56.2}, "rates": [{"celsius": 25, "barrier_by_ωB97M-V_kJ_per_mol": 66.9, "log10_of_the_rate_per_second_with_1_mol_per_L_of_etchant": {"ωB97M-V": 1.1, "PBE0-D3(BJ)": 2.7, "r²SCAN-D4": 1.0, "LC-ωPBE-D3(BJ)": 1.1, "ωB97M-V in C-PCM": 0.6}}, {"celsius": 80, "barrier_by_ωB97M-V_kJ_per_mol": 68.0, "log10_of_the_rate_per_second_with_1_mol_per_L_of_etchant": {"ωB97M-V": 2.8, "PBE0-D3(BJ)": 4.2, "r²SCAN-D4": 2.8, "LC-ωPBE-D3(BJ)": 2.8, "ωB97M-V in C-PCM": 2.4}}, {"celsius": 160, "barrier_by_ωB97M-V_kJ_per_mol": 69.8, "log10_of_the_rate_per_second_with_1_mol_per_L_of_etchant": {"ωB97M-V": 4.5, "PBE0-D3(BJ)": 5.6, "r²SCAN-D4": 4.5, "LC-ωPBE-D3(BJ)": 4.6, "ωB97M-V in C-PCM": 4.2}}], "net_reaction": {"about": "That bond's reaction with the neutral reagent, between separate molecules in the continuum with no explicit water, each at 1 mol/L but for water, which is pure. Against eight measured equilibria, ωB97M-V's net reactions are 28 kJ/mol (109%) too favourable for the four in which HF replaces a borate's OH, and 6 (47%) off on average for the rest.", "smiles": "O + [OH][Sn]([OH])([OH])[NH][Sn]([OH])([OH])[OH] >> [NH2][Sn]([OH])([OH])[OH] + [OH][Sn]([OH])([OH])[OH]", "free_energy_at_25_C_kJ_per_mol": {"ωB97M-V": -19.1, "PBE0-D3(BJ)": -17.5, "r²SCAN-D4": -23.2, "LC-ωPBE-D3(BJ)": -15.5, "CCSD(T)": -15.2, "ωB97M-V in C-PCM": -18.8}, "energy_without_thermal_terms_by_ωB97M-V_kJ_per_mol": 6.9}, "starts_in_the_search": 11749, "doubts": ["Some of these results are doubtful; see the notes after them."], "series": ["M(OH)₃–NHM(OH)₃, in which what changes is the element M", "Sn(OH)₃–NHSn(OH)₃ with each etchant"], "structures_ang": {"the separate cluster": ["O -0.736 1.825 3.026", "Sn -0.102 0.301 1.920", "O 1.157 -0.426 3.277", "O -1.590 -0.978 1.607", "N 0.667 0.799 0.124", "Sn 0.310 -0.106 -1.629", "O 0.042 1.099 -3.189", "O -1.360 -1.119 -1.200", "O 1.758 -1.321 -2.240", "H -1.366 2.384 2.542", "H 1.671 -1.172 2.925", "H -1.646 -1.169 0.642", "H 1.508 1.380 0.156", "H -0.626 1.781 -3.000", "H -1.480 -1.911 -1.749", "H 1.793 -1.369 -3.211"], "the reactants' complex": ["O 0.255 0.273 -2.500", "Sn -0.484 -1.300 -1.410", "O 0.974 -2.673 -1.700", "O -1.748 -1.844 -2.884", "N 0.559 -0.650 0.373", "Sn 0.824 1.410 1.066", "O 0.897 3.281 1.828", "O 2.813 1.027 1.048", "O -1.517 -2.852 -0.085", "O 0.777 2.185 -0.967", "O -1.221 1.438 1.169", "O 0.775 0.562 3.177", "O -2.162 -0.125 -0.586", "H -0.302 0.489 -3.265", "H 0.801 -3.191 -2.502", "H -2.300 -2.594 -2.615", "H 0.125 -1.149 1.158", "H 1.805 3.537 2.054", "H 3.326 1.784 1.372", "H -2.110 -2.502 0.603", "H 0.575 1.454 -1.683", "H 1.596 2.637 -1.233", "H -0.920 -3.478 0.361", "H -1.581 2.335 1.256", "H 1.502 -1.048 0.298", "H -0.096 0.256 3.486", "H 1.397 -0.168 3.350", "H -2.689 0.321 -1.270", "H -1.871 0.584 0.105"], "held point 1": ["O -0.498 2.669 2.914", "Sn -0.063 1.332 1.514", "O 0.788 0.026 3.049", "O -1.615 0.073 1.298", "N 1.624 1.134 0.427", "Sn -0.111 -0.862 -2.158", "O -2.057 -0.784 -1.095", "O -0.405 1.137 -2.268", "O 1.752 -0.700 -2.909", "O 0.411 -2.034 -0.608", "O -1.127 -1.825 -3.578", "O 1.778 -1.947 1.742", "O -0.952 2.449 -0.144", "H -0.826 3.497 2.525", "H 1.169 -0.826 2.619", "H -1.564 -0.681 1.909", "H 1.792 1.965 -0.145", "H -2.735 -0.233 -1.520", "H 0.352 1.573 -2.695", "H -1.944 -0.438 -0.143", "H 0.185 -0.245 3.762", "H -0.363 -2.518 -0.276", "H 2.255 -1.519 -2.775", "H -0.551 -2.022 -4.335", "H 2.437 0.991 1.030", "H 1.647 -2.836 2.105", "H 1.319 -1.949 0.861", "H -0.790 1.953 -1.032", "H -1.907 2.618 -0.074"], "the products' complex": ["O -1.642 -1.276 -2.584", "Sn -0.960 0.404 -1.690", "O 0.827 -0.823 -1.370", "O -2.513 1.645 -2.066", "N 0.058 1.140 -3.511", "Sn 1.103 -0.495 2.610", "O 1.598 -1.554 0.968", "O 0.640 -2.031 3.845", "O -0.749 0.291 2.433", "O 2.532 0.227 3.792", "O 1.608 1.236 1.389", "O 0.103 1.739 -0.569", "O -1.836 -0.329 0.174", "H -2.484 -1.094 -3.030", "H 0.822 -1.636 -1.902", "H -3.251 1.484 -1.457", "H 1.076 1.032 -3.447", "H -0.444 2.508 -0.344", "H -0.097 -2.554 3.490", "H 1.474 -2.508 1.106", "H -0.135 2.136 -3.662", "H 2.650 -0.350 4.565", "H -1.403 -0.075 1.063", "H 2.526 1.264 1.072", "H -0.252 0.636 -4.349", "H 1.098 -1.101 -0.423", "H 0.991 1.418 0.573", "H -2.002 -1.287 0.193", "H -1.335 -0.049 3.130"]}, "notes_on_the_results": {"doubts": ["The highest point of the climb is held point 1, and no saddle, so the barrier is only a rough one."]}, "run_times": ["search by a learned potential (OrbMol-v2) plus a model of solvation (29 atoms): 1,056 s on 32 vCPUs (AMD EPYC).", "convergence of saddles, with the descents to their ends, by B3LYP-D4 in C-PCM water, in PySCF (29 atoms): 848 s on 16 vCPUs (AMD EPYC).", "relaxation of the lowest candidates by B3LYP-D4 in C-PCM water, in PySCF, 4 runs (29 atoms): 136 to 608 s each on 16 vCPUs (AMD EPYC, Intel Xeon).", "search by a learned potential (OrbMol-v2) plus a model of solvation, 6 runs (13 to 29 atoms): 116 to 1,055 s each on 16 vCPUs (AMD EPYC, Intel Xeon).", "vibrations by B3LYP-D4 in C-PCM water, in PySCF, 4 runs (29 atoms): 814 to 1,289 s each on 32 vCPUs (AMD EPYC, Intel Xeon).", "def2-TZVPD single points in PySCF, in four functionals in SMD water, and in ωB97M-V also in C-PCM and a vacuum, 5 runs (29 atoms): 740 to 1,083 s each on 8 vCPUs (AMD EPYC, Intel Xeon).", "relaxation of the lowest candidates by B3LYP-D4 in C-PCM water, in PySCF (16 atoms): 393 s on 8 vCPUs (AMD EPYC).", "vibrations by B3LYP-D4 in C-PCM water, in PySCF (16 atoms): 296 s on 16 vCPUs (AMD EPYC).", "relaxation of the lowest candidates by B3LYP-D4 in C-PCM water, in PySCF, 4 runs (3 to 13 atoms): 17 to 120 s each on 4 vCPUs (AMD EPYC).", "vibrations by B3LYP-D4 in C-PCM water, in PySCF, 4 runs (3 to 13 atoms): 7 to 149 s each on 4 vCPUs (AMD EPYC, Intel Xeon).", "search by a learned potential (OrbMol-v2) plus a model of solvation, 3 runs (3 to 10 atoms): 10 to 267 s each on 4 vCPUs (AMD EPYC).", "def2-TZVPD single points in PySCF, in four functionals in SMD water, and in ωB97M-V also in C-PCM and a vacuum, 5 runs (3 to 16 atoms): 18 to 459 s each on 4 vCPUs (AMD EPYC, Intel Xeon)."]}